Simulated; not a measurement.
{"formula": "MgV2O6", "space_group": "C2/c", "property": "Seebeck coefficient against doping and temperature", "of": {"carriers": "electrons"}, "method": {"name": "Boltzmann equation at a constant relaxation time, on HSE06's bands with spin–orbit coupling, as our own script fitted them to its levels and r²SCAN's", "program": "The DFT code and BoltzTraP2 26.3.1", "known_error": "In our only tests with gaps over 1 eV in r²SCAN, on three oxides and TiCoSb, whose gaps reach 2.2 eV, it fell short of all 14 measured coefficients, typically by a third."}, "notes": ["BoltzTraP2 interpolated the bands from 183 k-points that symmetry leaves distinct, and misses further points near the edges by about 1 meV.", "Each mass is that of one parabolic band with as many electrons and the same conductivity or Seebeck coefficient.", "The values without an axis are for grains of all orientations side by side. In so low a symmetry the axes are the conductivity's principal ones, which are found anew at each doping and temperature.", "While one sign of carrier conducts, the coefficient depends on how the relaxation time changes with energy, and not on its length. The second set of values has scattering in proportion to the density of states, which in doped crystals missed measurements by more, nearly always falling short, and sometimes had the wrong sign.", "Doping only moves the Fermi level in the static crystal's bands, which is crude at 10²¹ per cm³. Phonon drag and polarons are left out, and whether the crystal can be so doped or so heated isn't calculated.", "The remaining notes are on the crystal's structure and ground state.", "In our tests on thirteen oxides of pentavalent V, the gap in r²SCAN was from 13% narrower than the measured one to 30% wider, and more often wider."], "caution": "Some of these results are doubtful; see the notes after them.", "values": {"net_doping_per_cm3": [1e+18, 1e+19, 1e+20, 1e+21], "seebeck_coefficient_microvolt_per_K": {"300 K": [-765, -567, -369, -177], "600 K": [-825, -627, -428, -230], "900 K": [-858, -660, -461, -263]}, "seebeck_coefficient_with_scattering_by_density_of_states_microvolt_per_K": {"300 K": [-707, -509, -314, -148], "600 K": [-801, -603, -405, -212], "900 K": [-845, -646, -448, -252]}, "seebeck_coefficient_by_axis_microvolt_per_K": {"best conducting": {"300 K": [-771, -573, -375, -183], "600 K": [-829, -631, -432, -234], "900 K": [-861, -663, -464, -266]}, "second": {"300 K": [-744, -546, -348, -151], "600 K": [-807, -608, -410, -213], "900 K": [-840, -641, -443, -245]}, "third": {"300 K": [-765, -566, -369, -176], "600 K": [-829, -631, -432, -235], "900 K": [-865, -667, -468, -271]}}, "conductivity_over_relaxation_time_1e18_per_ohm_m_s": {"300 K": [0.0053, 0.053, 0.53, 4.8], "600 K": [0.0038, 0.038, 0.38, 3.6], "900 K": [0.0031, 0.031, 0.3, 2.9]}, "conductivity_over_relaxation_time_by_axis_1e18_per_ohm_m_s": {"best conducting": {"300 K": [0.012, 0.12, 1.1, 11], "600 K": [0.0087, 0.087, 0.86, 8.2], "900 K": [0.0071, 0.071, 0.7, 6.8]}, "second": {"300 K": [0.0033, 0.033, 0.33, 2.8], "600 K": [0.002, 0.02, 0.2, 1.8], "900 K": [0.0015, 0.015, 0.15, 1.4]}, "third": {"300 K": [0.0011, 0.01, 0.1, 0.93], "600 K": [0.00076, 0.0076, 0.076, 0.72], "900 K": [0.00063, 0.0063, 0.062, 0.6]}}, "fermi_level_above_the_conduction_band_bottom_eV": {"300 K": [-0.17, -0.11, -0.05, 0.02], "600 K": [-0.4, -0.28, -0.16, -0.03], "900 K": [-0.64, -0.46, -0.28, -0.09]}, "conductivity_mass_in_electron_masses": {"300 K": [5.3, 5.3, 5.4, 5.9], "600 K": [7.4, 7.4, 7.4, 7.8], "900 K": [9.2, 9.2, 9.3, 9.6]}, "seebeck_mass_in_electron_masses": {"300 K": [8.2, 8.2, 8.2, 7.8], "600 K": [6.5, 6.5, 6.5, 6.2], "900 K": [5.6, 5.6, 5.6, 5.4]}, "highest_power_factor_over_relaxation_time_1e10_W_per_m_K2_s": {"300 K": 15, "600 K": 19, "900 K": 20}, "doping_at_that_power_factor_per_cm3": {"300 K": 1e+21, "600 K": 1e+21, "900 K": 1e+21}, "seebeck_coefficient_at_that_power_factor_microvolt_per_K": {"300 K": -180, "600 K": -230, "900 K": -263}, "gap_of_these_bands_eV": 4.44}, "structure": {"cell": {"a": 10.004, "b": 8.972, "c": 5.789, "beta": 110.86}, "sites": [["Mg", "4e", 0, 0.0859, 0.25], ["V", "8f", 0.2037, 0.4102, 0.2461], ["O", "8f", 0.117, 0.0781, 0.6381], ["O", "8f", 0.1387, 0.4915, 0.9492], ["O", "8f", 0.1484, 0.2371, 0.2272]], "relaxed_in": "r²SCAN", "starting_structure": "a guess, made by putting other elements into another crystal's structure, and relaxing or resizing it with learned potentials"}, "ground_state": {"method": "r²SCAN", "program": "dft", "energy_above_hull_meV_per_atom": 0, "magnetic_order": "none"}, "notes_on_the_results": {"notes": ["The electrons are so heavy that they may hop rather than move in bands, which the calculation assumes.", "The bands are r²SCAN's, corrected by a fit to HSE06's own levels at 38 k-points. Near the edges the fit misses a point that is left out of it by about 7 meV, on average.", "The bands have a gap of 4.44 eV, against a gap of 3.24 eV in r²SCAN with spin–orbit coupling.", "Within 0.3 eV of their bottom, the conduction bands have minima at a point near k = (0.07, 0, 0.43) (2 valleys), at a point near k = (0.8, 0, −0.6) (2 valleys, 0.20 eV higher), at the zone-boundary point k = (0.5, 0.5, −0.5) (2 valleys, 0.21 eV higher), at the zone-boundary point k = (1, 0, 0) (one valley, 0.23 eV higher) and further off at other points. Here k is in the reciprocal axes of the conventional cell. Near the valence band's top the fit misses one of HSE06's own levels by 27 meV. Valleys with a barrier of under 15 meV between them count as one.", "The highest power factor is sought among the dopings of 10¹⁷ to 10²¹ per cm³ that give the coefficient the carriers' own sign, and leave the Fermi level within 0.5 eV of the gap. At 600 and 900 K it is still rising at one of those limits."]}, "run_times": {"this_property": ["r²SCAN+SOC single point with band energies, 7 runs (18 atoms, 36 k-points): from 10 s (bands at 5 k-points) to 30 s (bands at 64 k-points) on 16 vCPUs (AMD EPYC), summing to 2.3 min.", "Gaussian-process model of a hybrid's correction to the bands, 3 runs: 2 s each on 4 vCPUs (AMD EPYC), summing to 6 s.", "HSE06+SOC single point with band energies, 2 runs (18 atoms, 18 k-points, light settings): 77 s (bands at 12 k-points) and 2.0 min (bands at 18 k-points) on 16 vCPUs (AMD EPYC).", "BoltzTraP2, band interpolation and Boltzmann transport (18 atoms, 17 bands, 183 irreducible k-points): 8 s on 4 vCPUs (AMD EPYC).", "BoltzTraP2, band interpolation and search for valleys (18 atoms, 17 bands, 183 irreducible k-points): 4 s on 4 vCPUs (AMD EPYC).", "Together these used 91 vCPU-minutes."]}}